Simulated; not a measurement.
{"formula": "La5Au2C2", "space_group": "Pbam", "property": "magnetic moments under pressure", "method": {"name": "r²SCAN, from cells of slightly less and more volume with the shape and atoms relaxed, at 0 K", "program": "dft", "known_error": "In our tests of r²SCAN on three strongly magnetic metals, the net moment's fall with pressure was within 12% of the measured one in two of them, but three times too small in YFe₂, and in 29 crystals whose d ln m/d ln V was 1 or more, another meta-GGA found no magnetic order in half, and typically differed by a factor of two in the rest."}, "notes": ["The values leave out spin–orbit coupling.", "The remaining notes are on the crystal's structure and ground state.", "r²SCAN can give a metal moments that are too large, or that the real one lacks, and can choose the wrong order."], "caution": "The crystal's structure or ground state is in some doubt; see the notes after the results.", "values": {"log_moment_slope_with_log_volume": 0.66, "hydrostatic_bulk_modulus_GPa": 49.3}, "structure": {"cell": {"a": 8.831, "b": 13.303, "c": 4.035}, "sites": [["La", "2a", 0, 0, 0], ["La", "4g", 0.168, 0.2957, 0], ["La", "4h", 0.1561, 0.5634, 0.5], ["Au", "4h", 0.0444, 0.8266, 0.5], ["C", "4g", 0.0397, 0.4548, 0]], "relaxed_in": "r²SCAN", "starting_structure": "a guess, made by putting other elements into another crystal's structure, and relaxing or resizing it with learned potentials"}, "ground_state": {"method": "r²SCAN", "program": "dft", "energy_above_hull_meV_per_atom": 0, "magnetic_order": "ferromagnetic", "kind_of_order_is_decided_in_this_method": false}, "notes_on_the_results": {"notes": ["With 2% less and more volume (steps of 0.02 in ln V), and the shape and atoms relaxed, in the same magnetic order, the pressure changes by +1.03 and −0.94 GPa, which is a bulk modulus of 49.3 GPa. Each 1% of volume changes a by 0.55%, b by 0.27% and c by 0.18%.", "The integral of the spin density's size, which is 0.12 μB per atom, changes by −1.08% when squeezed and by +1.58% when stretched, so d ln m/d ln V is 0.66. The net moment changes by −0.005 and +0.012 μB per formula unit.", "The remaining notes are on the crystal's structure and ground state.", "The magnetic order is undecided, since the lowest states are too close to rank with confidence."]}, "run_times": {"this_property": ["r²SCAN relaxation in a fixed cell, 6 runs (18 atoms, 210 k-points, spin-polarised): from 1.8 min (5 steps) to 6.3 min (4 steps) on 16 vCPUs, summing to 21 min."]}}